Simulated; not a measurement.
{"formula": "Sc2CoZn3", "space_group": "R-3m", "property": "magnetic moments under pressure", "method": {"name": "r²SCAN, from cells of slightly less and more volume with the shape and atoms relaxed, at 0 K", "program": "dft", "known_error": "In our tests of r²SCAN on three strongly magnetic metals, the net moment's fall with pressure was within 12% of the measured one in two of them, but three times too small in YFe₂, and in 29 crystals whose d ln m/d ln V was 1 or more, another meta-GGA found no magnetic order in half, and typically differed by a factor of two in the rest."}, "notes": ["The remaining notes are on the crystal's structure and ground state.", "r²SCAN puts the magnetic metals Cr, Fe and Co too low in energy beside many of their compounds, so one that has been made can seem unstable, most of all where that element is among its competing phases.", "r²SCAN can give a metal moments that are too large, or that the real one lacks, and can choose the wrong order."], "values": {"log_moment_slope_with_log_volume": 1.65, "hydrostatic_bulk_modulus_GPa": 99.7}, "structure": {"cell": {"a": 5.069, "c": 12.741}, "sites": [["Sc", "6c", 0, 0, 0.3736], ["Co", "3a", 0, 0, 0], ["Zn", "9d", 0.5, 0, 0.5]], "relaxed_in": "r²SCAN", "starting_structure": "a calculated one from the Alexandria database"}, "ground_state": {"method": "r²SCAN", "program": "dft", "energy_above_hull_meV_per_atom": 37, "magnetic_order": "ferromagnetic"}, "notes_on_the_results": {"notes": ["With 2% less and more volume (steps of 0.02 in ln V), and the shape and atoms relaxed, in the same magnetic order, the pressure changes by +2.08 and −1.91 GPa, which is a bulk modulus of 99.7 GPa. Each 1% of volume changes a by 0.32% and c by 0.36%.", "The integral of the spin density's size, which is 0.42 μB per atom, changes by −3.30% when squeezed and by +3.29% when stretched, so d ln m/d ln V is 1.65. The net moment changes by +0.003 and −0.007 μB per formula unit."]}, "run_times": {"this_property": ["r²SCAN relaxation in a fixed cell, 5 runs (6 atoms, 1,024 k-points, spin-polarised): from 17 s to 25 s (both of those: 3 steps) on 16 vCPUs (Intel Xeon), summing to 97 s."]}}